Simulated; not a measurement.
{"formula": "Rb3PbCe2S6", "space_group": "C2/m", "property": "a calculation that gave no result", "of": {"calculation": "the phonons' Boltzmann equation", "settings": {"functional": "r2SCAN", "temperature": 300, "grain": 100}}, "method": {"name": "the phonons' Boltzmann equation, for the crystal as relaxed in r²SCAN+rVV10", "program": "dft"}, "notes": ["The remaining notes are on the crystal's structure and ground state.", "r²SCAN leaves the 4f electron of trivalent Ce at the Fermi level, which can make an insulator a metal. A partly filled 4f shell has several states in r²SCAN, and a calculation can end in one that is up to 0.1 eV per atom above the lowest.", "r²SCAN+rVV10 can give a metal moments that are too large, or that the real one lacks, and can choose the wrong order."], "caution": "The crystal's structure or ground state is in some doubt; see the notes after the results.", "structure": {"cell": {"a": 7.307, "b": 12.638, "c": 7.937, "beta": 107.8}, "sites": [["Rb", "2a", 0, 0, 0], ["Rb", "4g", 0, 0.3409, 0], ["Pb", "2d", 0, 0.5, 0.5], ["Ce", "4h", 0, 0.1673, 0.5], ["S", "4i", 0.2133, 0, 0.6971], ["S", "8j", 0.2433, 0.3236, 0.7002]], "relaxed_in": "r²SCAN+rVV10", "starting_structure": "a calculated one from the Alexandria database"}, "ground_state": {"method": "r²SCAN+rVV10", "program": "dft", "energy_above_hull_meV_per_atom": 0, "magnetic_order": "antiferromagnetic", "kind_of_order_is_decided_in_this_method": false}, "notes_on_the_results": {"notes": ["The conductivity isn't settled, since in 1 of the first 2 pairs of displaced supercells the electrons settled with other magnetic moments than the crystal's at rest. The supercells have other k-points and another smearing than the ground state, which can change a metal's moments too.", "The remaining notes are on the crystal's structure and ground state.", "The magnetic order is undecided, since the states that were compared may fill their orbitals differently.", "The ground state's Fermi level lies less than 0.1 eV above a gap of about 0.9 eV, with 2 electrons between them for every 24 atoms, and less than 0.1 eV below a gap of about 0.6 eV, with 2 holes between them for every 24 atoms."]}, "run_times": {"this_calculation": ["Drawing of randomly displaced supercells: 3 s on 4 vCPUs (Intel Xeon).", "r²SCAN+rVV10 single point, 4 runs (spin-polarised): from 77 s to 3.2 min (both of those: 72 atoms, 12 k-points) on 16 vCPUs, summing to 10 min.", "Together these used 2.7 vCPU-hours."]}}